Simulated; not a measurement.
{"formula": "Sc2WRu5B2", "space_group": "P4/mbm", "property": "electric field gradients and quadrupole couplings", "method": {"name": "r²SCAN", "program": "dft", "known_error": "In our tests on 74 crystals, 83 quadrupole couplings of various elements lay typically 10% from the measured ones, and within 25% four times in five, though small ones can be far off."}, "notes": ["The gradients are for atoms at rest. Vzz is the tensor's principal value of largest size. A coupling is the size of eQVzz/h, for the isotope's tabulated quadrupole moment Q (Stone, IAEA, INDC(NDS)-0833, 2021). A site's number counts its element's sites in the structure's order.", "Spin–orbit coupling is left out, which can move the gradients at and beside W. In our tests it moved some heavy elements' by next to nothing, and Bi's in Bi₂Se₃ by over half.", "We haven't compared a gradient at W with measurement, so the known error doesn't cover it."], "caution": "Some of these results are doubtful; see the notes after them.", "values": {"sites": {"Sc": {"Vzz_1e21_V_per_m2": 2.18, "asymmetry": 0.91, "isotope": "45Sc", "quadrupole_coupling_size_MHz": 11.6, "highest_NQR_line_MHz": 2.27}, "W": {"Vzz_1e21_V_per_m2": -7.19, "asymmetry": 0.0}, "Ru1": {"Vzz_1e21_V_per_m2": -7.55, "asymmetry": 0.45, "isotope": "101Ru", "quadrupole_coupling_size_MHz": 84.0, "highest_NQR_line_MHz": 24.3}, "Ru2": {"Vzz_1e21_V_per_m2": -3.57, "asymmetry": 0.53, "isotope": "101Ru", "quadrupole_coupling_size_MHz": 39.7, "highest_NQR_line_MHz": 11.4}, "B": {"Vzz_1e21_V_per_m2": 0.06, "asymmetry": 0.13, "Vzz_axis": "at right angles to c", "isotope": "11B", "quadrupole_coupling_size_MHz": 0.061, "highest_NQR_line_MHz": 0.03}}}, "structure": {"cell": {"a": 9.394, "c": 3.03}, "sites": [["Sc", "4g", 0.1744, 0.6744, 0], ["W", "2a", 0, 0, 0], ["Ru", "2c", 0, 0.5, 0.5], ["Ru", "8j", 0.0712, 0.2151, 0.5], ["B", "4g", 0.3794, 0.8794, 0]], "relaxed_in": "r²SCAN", "starting_structure": "a calculated one from the Alexandria database"}, "ground_state": {"method": "r²SCAN", "program": "dft", "energy_above_hull_meV_per_atom": 0, "magnetic_order": "none"}, "notes_on_the_results": {"notes": ["Among the atoms of B, Vzz lies along 2 different directions.", "By Löwdin's projections, B's p orbital along the axis of Vzz holds 0.89 electrons, and the two across it 0.86 each on average. These counts move charge from anions to cations, so they compare only between sites with like neighbours, and to about 0.03 electron. In our tests an imbalance of under 0.2 electron followed the gradient poorly.", "At Sc, W, Ru1 and Ru2, a coarser mesh of k-points may change the gradient by up to a quarter, or by 0.04 × 10²¹ V/m² where it is small.", "Where the asymmetry is near 1, Vzz's sign and axis say little."]}, "run_times": {"this_property": ["r²SCAN single point with electric field gradients, 2 runs (20 atoms): 14 s (700 k-points) and 21 s (324 k-points) on 16 vCPUs (AMD EPYC).", "r²SCAN single point (20 atoms, 324 k-points): 21 s on 16 vCPUs (Intel Xeon).", "Together these used 15 vCPU-minutes."]}}